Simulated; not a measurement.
{"formula": "Ca3Au4Si2", "space_group": "C2/m", "property": "Mössbauer parameters", "of": {"nucleus": "197Au"}, "method": {"name": "r²SCAN", "program": "dft", "known_error": "Those of linear gold(I) were 11 to 38% too small, and those of square-planar gold(III) up to 1.9 mm/s off, most of all where the measured one is near zero."}, "notes": ["Spin–orbit coupling is left out, which can move the gradients at and beside Au. In our tests it moved some heavy elements' by next to nothing, and Bi's in Bi₂Se₃ by over half.", "Where the asymmetry is near 1, the signs and Vzz's axis say little.", "The line was fitted to shifts from −1.47 to +2.45 mm/s, so one outside that range may be further off."], "values": {"sites": {"Au1": {"isomer_shift_mm_per_s": null, "quadrupole_splitting_mm_per_s": 4.22, "Vzz_1e21_V_per_m2": 34.6, "asymmetry": 0.99}, "Au2": {"isomer_shift_mm_per_s": null, "quadrupole_splitting_mm_per_s": 3.81, "Vzz_1e21_V_per_m2": 32.6, "asymmetry": 0.81, "Vzz_axis": "at 90° to its shortest bond (to Si)"}}}, "structure": {"cell": {"a": 11.042, "b": 4.365, "c": 8.614, "beta": 105.92}, "sites": [["Ca", "2a", 0, 0, 0], ["Ca", "4i", 0.3329, 0, 0.3341], ["Au", "4i", 0.0585, 0, 0.3763], ["Au", "4i", 0.2904, 0, 0.9276], ["Si", "4i", 0.3992, 0, 0.7174]], "relaxed_in": "r²SCAN", "starting_structure": "a calculated one from the Alexandria database"}, "ground_state": {"method": "r²SCAN", "program": "dft", "energy_above_hull_meV_per_atom": 37, "magnetic_order": "none"}, "notes_on_the_results": {"notes": ["The parameters are for atoms at rest. Velocities are for the γ ray of 77.3 keV. The splitting has the sign of eQVzz, for the ground level's tabulated quadrupole moment Q of +547 mb (Stone, IAEA, INDC(NDS)-0833, 2021). A site's number counts its element's sites in the structure's order.", "At Au1 the isomer shift comes out as +5.09 mm/s.", "At Au1 the asymmetry is so near 1 that the quadrupole splitting and Vzz have no sign.", "At Au2 the isomer shift comes out as +5.13 mm/s.", "By Löwdin's projections in the DFT code, Au1's d orbitals hold 9.60 electrons, and dxy + dx²−y² − (dxz + dyz)/2 − dz² is −0.09, with z along the axis of Vzz; Au2's d orbitals hold 9.67 electrons, and dxy + dx²−y² − (dxz + dyz)/2 − dz² is −0.06, with z along the axis of Vzz. These counts move charge from anions to cations, so they compare only between sites with like neighbours, and to about 0.03 electron. A positive imbalance makes Vzz more positive, but uneven p orbitals, which aren't counted, often outweigh it.", "The isomer shift is against a source in Pt, from the density at the nucleus by a straight line that is fitted to the measured shifts of 12 sites. It misses those by nearly a fifth of their range, so the shift isn't given as a value."]}, "run_times": {"this_property": ["r²SCAN single point with electric field gradients (9 atoms, 2,304 k-points): 52 s on 16 vCPUs (Intel Xeon).", "r²SCAN single point with electric field gradients on a coarser k-mesh as a check (9 atoms, 960 k-points): 63 s on 4 vCPUs (Intel Xeon).", "r²SCAN single point (9 atoms, 480 k-points): 16 s on 16 vCPUs (AMD EPYC).", "Together these used 22 vCPU-minutes."]}}